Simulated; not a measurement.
{"capacitor": "A film of polar (Pca2₁) Hf₀.₅Zr₀.₅O₂ (001), 8 cation planes thick, at the polar bulk's lattice, between O-ended IrO₂(100) electrodes, with 1/2 F added for each outermost cation at the top face", "model": "It's a periodic stack at 0 K, which starts as one domain with abrupt, coherent interfaces, though the search may move their outermost anions. One slab of the electrode joins the film's top to the next image's bottom, which shorts the capacitor. The cell's area is 79.2 Å², each plane has 6 of the film's cations, and the electrodes are strained onto it. The alloy is one ordered arrangement, with the same composition in every layer, so its gap can differ from a random alloy's. Unless a change is named, the film starts stoichiometric, with each face ending in half of a plane of O, one for each outermost cation. Polarisation is counted from the cubic fluorite's, with every O kept between its two planes of cations.", "method": "Plane-wave PAW DFT in VASP 6.6.1 at 520 eV, with 2 irreducible k-points, Gaussian smearing of 0.15 eV and no spin. For each face the learned potential PET-MAD proposed structures, from a basin-hopping search of the registry and the outermost atoms' places, at one orientation of the electrode. Where it found several low ones, they were ranked by three DFT steps each, in a film of 6 cation planes whose middle was held as in the bulk. The whole stack's atoms and its third cell vector were then relaxed in r²SCAN+rVV10, with PET-MAD proposing the steps. Every other method is a single point on that structure. A barrier is the distance from the Fermi level to the film's band edge, extrapolated to its outermost cations along the straight line of the electrostatic potential at its middle's atoms, whose slope is the field. In a polar (001) fluorite that line is fitted with a tail from each face, which falls to 31% a plane, so its field is the one that the middle would have without the faces' distortions. r²SCAN+rVV10's edges are those of a crystal that repeats the film's middle, on a Γ-centred mesh and without spin–orbit coupling. Each other method's edges are those, moved by its difference from r²SCAN+rVV10 in the bulk. r²SCAN+rVV10, PBEsol, LDA and RPBE, whose gaps are too small, are each self-consistent in the whole stack, as is TASK, whose gap is wider. The values with HSE06's edges keep r²SCAN+rVV10's potential and Fermi level in the stack. The polarisation is the Berry phase of the crystal that repeats the middle, and the displacement field adds the electrons' response to the film's field, by PBEsol's optical permittivity. A layer's offset is null where it lacks a fifth or more of the bulk's anions. A contact is a pair within 1.2 times the sum of its covalent radii, and isn't a bond where anions lie between two metals.", "known_errors": "These ideal interfaces miss our marks against measured ones, which are rough, oxidised and full of defects. Our 52 barriers with HSE06's edges are a mean of 0.6 eV (28%) off, counting three that we couldn't calculate as wholly wrong, and their changes between electrodes 0.47 eV (94%), with 71% of signs right. In GaN the Fermi level always came out too near the valence band, by up to 1.2 eV. In our own tests, HSE06 in the whole stack differed from its edges alone by a mean of 0.15 eV, and by up to 0.7 (25%). An electrode twice as thick moved two stacks' barriers by up to 0.07 eV (3%), and Quantum ESPRESSO matched VASP's PBEsol barriers to a mean of 0.01 eV (under 1%). The barriers' changes on switching also miss our mark. Eight are a mean of 0.7 eV (130%) from measured ones, which is worse than guessing no change. SrRuO₃'s screening length on BaTiO₃ is 2.1 and 3.4 times two measured ones. An electrode twice as thick moved two stacks' changes by 0.05 eV (14 and 10%). These energies have no measured values to be checked against. Faces of nearly the same energy can have very different barriers, and the search can miss a lower one. Between HfO₂, Hf₀.₅Zr₀.₅O₂ and ZrO₂ on one electrode, beyond the usual shift between those films, 30% of the barriers differed by over 0.25 eV (14% of their mean), and the worst by 2.5 eV, which can reverse the change on switching. So such a difference may come from the face that was found, and not from the film or electrode.", "numerical_checks": {"polarised_upwards": "The relaxation took 4 DFT points, and left a largest force of 0.028 eV/Å. With the faces' tails fitted, r²SCAN+rVV10's voltage across the film, as the top's barrier less the bottom's, is -0.21 V, where a plain line gives -0.39. A single point with spin ended with moments of up to 0.66 µB, on Ir, and an energy 0.180 eV a cell lower. A finer k-mesh moves PBEsol's barriers by up to 0.007 eV (0.2% of its gap), and the voltage across the film from -0.207 to -0.207 V (by 0%). Spin moves r²SCAN+rVV10's barriers by up to 0.047 eV (1.0% of its gap), and the voltage across the film from -0.215 to -0.171 V (by 21%).", "polarised_downwards": "The relaxation took 44 DFT points, and left a largest force of 0.026 eV/Å. With the faces' tails fitted, r²SCAN+rVV10's voltage across the film, as the top's barrier less the bottom's, is -0.83 V, where a plain line gives -1.00. A single point with spin ended with moments of up to 0.58 µB, on Ir, and an energy 0.151 eV a cell lower. A finer k-mesh moves PBEsol's barriers by up to 0.009 eV (0.2% of its gap), and the voltage across the film from -0.759 to -0.758 V (by 0%). Spin moves r²SCAN+rVV10's barriers by up to 0.036 eV (0.8% of its gap), and the voltage across the film from -0.830 to -0.821 V (by 1%)."}, "doubts": ["Some of these results are doubtful; see the notes after them."], "the_film's_bulk": {"lattice": "stress-free", "atoms_in_its_cell": 12, "that_cell's_r²SCAN+rVV10_edges_A": [5.245, 5.035, 5.057], "angles_deg": [90.0, 90.0, 90.0], "gaps_eV": {"r²SCAN+rVV10": 4.59, "PBEsol": 4.03, "LDA": 3.97, "RPBE": 4.14, "TASK": 5.33, "HSE06": 5.75}, "the_polar_phase's_r²SCAN+rVV10_polarisation_across_the_film_uC_per_cm2": 54.7, "its_PBEsol_optical_permittivity": 5.22}, "the_electrodes": {"crystal": "rutile IrO₂", "face": "O-ended IrO₂(100)", "r²SCAN+rVV10_bulk_a_b_c_A": [4.493, 4.493, 3.176], "principal_strains_to_fit_the_film_percent": [-2.9, -4.7], "atomic_planes": 15, "atoms_in_its_first_plane": {"O": 6}}, "what_the_change_does": {"about": "These are against the same capacitor with no change. The changed face was searched afresh, so they include any change in its reconstruction or registry, which can outweigh a small change's own effect. The F comes from F₂ at 0 K, with no zero-point energy or correction of the molecule's binding.", "without_the_change": "It stays polar, with 58% of the bulk's polarisation across its middle, though at a face it became distorted.", "polarised_upwards": {"outcome": "It stays polar, with 94% of the bulk's polarisation across its middle.", "shift_of_the_top's_electron_barrier_eV": {"r²SCAN+rVV10": 1.56, "PBEsol": 1.43, "LDA": 1.43, "RPBE": 1.44, "TASK": 1.7, "the_methods_agree_in_sign": "yes"}, "energy_of_the_change_eV_for_each_atom_added": {"r²SCAN+rVV10": -2.65, "PBEsol": -2.41, "LDA": -2.77, "RPBE": -1.89, "the_methods_agree_in_sign": "yes", "PBEsol_on_a_finer_k-mesh": -2.41, "r²SCAN+rVV10_with_spin": -2.67}}, "polarised_downwards": {"outcome": "Its polarisation reversed.", "shift_of_the_top's_electron_barrier_eV": {"r²SCAN+rVV10": -0.71, "PBEsol": -0.66, "LDA": -0.66, "RPBE": -0.66, "TASK": -0.78, "the_methods_agree_in_sign": "yes"}, "energy_of_the_change_eV_for_each_atom_added": {"r²SCAN+rVV10": -2.69, "PBEsol": -2.45, "LDA": -2.77, "RPBE": -2.05, "the_methods_agree_in_sign": "yes", "PBEsol_on_a_finer_k-mesh": -2.45, "r²SCAN+rVV10_with_spin": -2.7}}}, "polarised_upwards": {"outcome": "It stays polar, with 94% of the bulk's polarisation across its middle.", "between_the_outermost_cation_planes_A": 17.63, "barriers_at_the_bottom_and_top_eV": {"HSE06's edges on r²SCAN+rVV10's line-up": {"for_electrons": [3.99, 3.78], "for_holes": [1.78, 2.0]}, "r²SCAN+rVV10": {"for_electrons": [3.57, 3.36], "for_holes": [1.05, 1.26]}, "PBEsol": {"for_electrons": [3.07, 2.86], "for_holes": [0.98, 1.19]}, "LDA": {"for_electrons": [3.02, 2.81], "for_holes": [0.98, 1.19]}, "RPBE": {"for_electrons": [3.17, 2.97], "for_holes": [0.99, 1.19]}, "TASK": {"for_electrons": [4.17, 3.95], "for_holes": [1.18, 1.4]}, "PBEsol_on_a_finer_k-mesh": {"for_electrons": [3.06, 2.85], "for_holes": [0.99, 1.2]}, "r²SCAN+rVV10_with_spin": {"for_electrons": [3.53, 3.35], "for_holes": [1.09, 1.26]}}, "upward_field_in_the_film_MV_per_cm": {"r²SCAN+rVV10": -1.2, "PBEsol": -1.2, "LDA": -1.2, "RPBE": -1.1, "TASK": -1.3}, "r²SCAN+rVV10_in_the_middle": {"upward_polarisation_of_its_structure_at_no_field_uC_per_cm2": 51.7, "upward_displacement_field_uC_per_cm2": 51.1, "strain_across_the_film_percent": -0.1}, "r²SCAN+rVV10_cation_planes_from_the_bottom": {"height_A": [0.0, 2.52, 5.07, 7.6, 10.13, 12.65, 15.17, 17.63], "cations'_offset_above_their_layer's_anions_A": [null, 0.24, 0.27, 0.28, 0.28, 0.28, 0.29, null], "that_offset_in_the_bulk_A": [0.29, 0.29, 0.29, 0.29, 0.29, 0.29, 0.29, 0.29], "states_at_the_Fermi_level_per_eV_and_cation": [0.058, 0.0042, 0.00048, 3.2e-05, 1.8e-05, 0.00015, 0.0025, 0.036], "cations'_mean_Bader_charge_e": [2.66, 2.67, 2.67, 2.67, 2.67, 2.67, 2.67, 2.66]}, "r²SCAN+rVV10_interfaces": {"bottom": {"outermost_cations_to_the_electrode's_first_plane_A": 1.78, "that_plane's_buckling_A": 0.38, "outermost_non-metals'_heights_beyond_those_cations_A": {"O": [1.12, 1.24, 1.24, 1.27, 1.31, 1.58]}, "contacts_from_the_film_to_the_electrode": [{"pair": "O–Ir", "per_nm2": 7.6, "shortest_and_mean_A": [1.85, 1.93]}, {"pair": "Zr–O", "per_nm2": 5.0, "shortest_and_mean_A": [2.18, 2.38]}, {"pair": "Hf–O", "per_nm2": 6.3, "shortest_and_mean_A": [2.19, 2.45]}, {"pair": "Zr–Ir", "per_nm2": 7.6, "shortest_and_mean_A": [2.94, 3.4]}, {"pair": "Hf–Ir", "per_nm2": 6.3, "shortest_and_mean_A": [3.08, 3.27]}], "the_film_is_reconstructed_here": "Its atoms under the outermost cations lie up to 0.7 Å from the bulk's sites.", "Bader_charge_of_the_electrode's_nearer_half_e_per_nm2": -0.27, "outermost_non-metals'_mean_Bader_charges_e": {"O": -1.05}, "search": "PET-MAD relaxed 192 structures, and DFT tried 4. In J/m² over the chosen one they had 0.00, 0.00, 0.02, 0.09 in r²SCAN+rVV10, roughly, and 0.00, 0.00, 0.01, 0.06 on PET-MAD."}, "top": {"outermost_cations_to_the_electrode's_first_plane_A": 1.86, "that_plane's_buckling_A": 0.38, "outermost_non-metals'_heights_beyond_those_cations_A": {"F": [-0.2, -0.08, 1.34], "O": [-0.32, 0.82, 0.87, 0.95, 1.2, 1.23]}, "contacts_from_the_film_to_the_electrode": [{"pair": "O–Ir", "per_nm2": 6.3, "shortest_and_mean_A": [1.95, 2.03]}, {"pair": "F–Ir", "per_nm2": 1.3, "shortest_and_mean_A": [2.01, 2.01]}, {"pair": "Zr–O", "per_nm2": 5.0, "shortest_and_mean_A": [2.08, 2.44]}, {"pair": "Hf–O", "per_nm2": 5.0, "shortest_and_mean_A": [2.09, 2.29]}, {"pair": "Hf–Ir", "per_nm2": 6.3, "shortest_and_mean_A": [2.83, 3.32]}, {"pair": "Zr–Ir", "per_nm2": 6.3, "shortest_and_mean_A": [3.11, 3.32]}], "Bader_charge_of_the_electrode's_nearer_half_e_per_nm2": -0.77, "outermost_non-metals'_mean_Bader_charges_e": {"F": -0.75, "O": -1.16}, "search": "PET-MAD relaxed 192 structures, and DFT tried 4. In J/m² over the chosen one they had 0.00, 0.05, 0.09, 0.08 in r²SCAN+rVV10, roughly, and 0.00, 0.03, 0.03, 0.04 on PET-MAD."}}, "r²SCAN+rVV10_structure": {"formula": "O156Hf24Zr24F3Ir30", "cell_A": [[5.245, 0.0, 0.0], [0.005, 15.105, 0.0], [1.951, 6.281, 32.595]], "only_these_atoms_are_printed": "those from 0.7 Å inside the outermost cations' planes to 3.7 Å outside", "atoms_x_y_z_A": "O 4.37 7.50 -3.69; O 0.85 4.97 -3.65; O 2.64 2.44 -3.59; O 4.47 14.98 -3.55; Ir 2.77 8.24 -2.84; Ir 1.10 10.72 -2.83; Ir 4.54 5.77 -2.77; Ir 1.03 3.22 -2.72; Ir 2.90 0.69 -2.68; Ir 4.66 13.21 -2.68; O 2.88 6.49 -1.91; O 1.15 9.00 -1.89; O 4.80 11.38 -1.84; O 4.64 4.02 -1.82; O 1.35 1.49 -1.71; O 2.24 11.49 -1.58; O 3.25 14.12 -1.53; O 0.25 6.46 -1.31; O 3.96 1.49 -1.27; O 3.71 8.87 -1.24; O 0.60 13.81 -1.24; O 1.81 4.04 -1.12; Hf 4.98 10.01 -0.07; Zr 2.30 12.73 -0.04; Hf 4.93 0.04 0.00; Zr 2.63 7.52 0.00; Zr 2.47 2.43 0.05; Hf 0.14 4.87 0.05; O 4.78 0.38 17.32; F 2.01 6.84 17.44; Zr 2.24 10.39 17.51; F 2.33 12.49 17.55; Zr 2.82 14.88 17.57; Hf 0.14 12.96 17.58; Hf 0.23 2.22 17.63; Zr 2.85 4.93 17.71; Hf 0.16 7.80 17.81; O 2.04 1.46 18.46; O 4.21 6.24 18.50; O 0.42 11.20 18.58; O 1.83 8.82 18.83; O 3.88 13.70 18.86; F 0.11 3.78 18.98; O 1.15 13.80 19.30; O 2.90 11.12 19.46; O 2.83 3.80 19.46; O 4.54 8.67 19.51; O 4.68 1.32 19.54; O 1.22 6.25 19.68; Ir 1.26 11.96 20.28; Ir 2.98 1.97 20.30; Ir 4.80 14.57 20.34; Ir 2.91 9.38 20.37; Ir 4.74 6.90 20.41; Ir 1.25 4.47 20.49; O 4.91 12.75 21.15; O 3.15 0.17 21.16; O 1.34 10.19 21.20; O 1.36 2.64 21.20; O 3.07 7.61 21.22; O 4.87 5.15 21.31"}}, "polarised_downwards": {"outcome": "Its polarisation reversed.", "between_the_outermost_cation_planes_A": 17.7, "barriers_at_the_bottom_and_top_eV": {"HSE06's edges on r²SCAN+rVV10's line-up": {"for_electrons": [4.14, 3.31], "for_holes": [1.62, 2.45]}, "r²SCAN+rVV10": {"for_electrons": [3.72, 2.89], "for_holes": [0.88, 1.71]}, "PBEsol": {"for_electrons": [3.2, 2.44], "for_holes": [0.83, 1.59]}, "LDA": {"for_electrons": [3.15, 2.39], "for_holes": [0.83, 1.59]}, "RPBE": {"for_electrons": [3.3, 2.53], "for_holes": [0.85, 1.61]}, "TASK": {"for_electrons": [4.34, 3.42], "for_holes": [0.99, 1.91]}, "PBEsol_on_a_finer_k-mesh": {"for_electrons": [3.19, 2.43], "for_holes": [0.84, 1.6]}, "r²SCAN+rVV10_with_spin": {"for_electrons": [3.68, 2.86], "for_holes": [0.92, 1.74]}}, "upward_field_in_the_film_MV_per_cm": {"r²SCAN+rVV10": -4.7, "PBEsol": -4.3, "LDA": -4.3, "RPBE": -4.3, "TASK": -5.2}, "r²SCAN+rVV10_in_the_middle": {"upward_polarisation_of_its_structure_at_no_field_uC_per_cm2": 44.7, "upward_displacement_field_uC_per_cm2": 42.5, "strain_across_the_film_percent": 0.0}, "r²SCAN+rVV10_cation_planes_from_the_bottom": {"height_A": [0.0, 2.49, 5.08, 7.61, 10.14, 12.67, 15.2, 17.7], "cations'_offset_above_their_layer's_anions_A": [null, 0.17, 0.24, 0.24, 0.25, 0.25, 0.26, null], "that_offset_in_the_bulk_A": [-0.29, -0.29, -0.29, -0.29, -0.29, -0.29, -0.29, -0.29], "states_at_the_Fermi_level_per_eV_and_cation": [0.049, 0.0036, 0.00042, 3.4e-05, 1.8e-05, 0.00018, 0.0019, 0.046], "nearest_phase_of_each_pair_of_neighbouring_layers": ["distorted", "polar upwards", "polar upwards", "polar upwards", "polar upwards", "polar upwards", "polar upwards"], "cations'_mean_Bader_charge_e": [2.66, 2.67, 2.67, 2.67, 2.67, 2.67, 2.67, 2.66]}, "r²SCAN+rVV10_interfaces": {"bottom": {"outermost_cations_to_the_electrode's_first_plane_A": 1.77, "that_plane's_buckling_A": 0.42, "outermost_non-metals'_heights_beyond_those_cations_A": {"O": [1.09, 1.19, 1.19, 1.24, 1.3, 1.55]}, "contacts_from_the_film_to_the_electrode": [{"pair": "O–Ir", "per_nm2": 7.6, "shortest_and_mean_A": [1.85, 1.94]}, {"pair": "Hf–O", "per_nm2": 5.0, "shortest_and_mean_A": [2.15, 2.37]}, {"pair": "Zr–O", "per_nm2": 6.3, "shortest_and_mean_A": [2.18, 2.44]}, {"pair": "Hf–Ir", "per_nm2": 7.6, "shortest_and_mean_A": [2.92, 3.41]}, {"pair": "Zr–Ir", "per_nm2": 6.3, "shortest_and_mean_A": [3.06, 3.24]}], "the_film_is_reconstructed_here": "Its atoms under the outermost cations lie up to 1.1 Å from the bulk's sites.", "Bader_charge_of_the_electrode's_nearer_half_e_per_nm2": -0.42, "outermost_non-metals'_mean_Bader_charges_e": {"O": -1.07}, "search": "PET-MAD relaxed 192 structures, and DFT tried 4. In J/m² over the chosen one they had 0.00, 0.01, 0.07, 0.22 in r²SCAN+rVV10, roughly, and 0.00, 0.00, 0.04, 0.33 on PET-MAD."}, "top": {"outermost_cations_to_the_electrode's_first_plane_A": 1.92, "that_plane's_buckling_A": 0.71, "outermost_non-metals'_heights_beyond_those_cations_A": {"F": [-0.22, -0.11, 0.02], "O": [0.85, 0.96, 1.11, 1.13, 1.19, 1.3]}, "contacts_from_the_film_to_the_electrode": [{"pair": "O–Ir", "per_nm2": 7.6, "shortest_and_mean_A": [1.9, 2.03]}, {"pair": "Hf–O", "per_nm2": 3.8, "shortest_and_mean_A": [2.1, 2.34]}, {"pair": "Zr–O", "per_nm2": 5.0, "shortest_and_mean_A": [2.15, 2.41]}, {"pair": "Hf–Ir", "per_nm2": 6.3, "shortest_and_mean_A": [2.92, 3.41]}, {"pair": "Zr–Ir", "per_nm2": 6.3, "shortest_and_mean_A": [3.08, 3.35]}], "the_film_is_reconstructed_here": "Its atoms under the outermost cations lie up to 1.3 Å from the bulk's sites.", "Bader_charge_of_the_electrode's_nearer_half_e_per_nm2": -0.52, "outermost_non-metals'_mean_Bader_charges_e": {"F": -0.78, "O": -1.14}, "search": "PET-MAD relaxed 192 structures, and DFT tried 4. In J/m² over the chosen one they had 0.00, 0.07, 0.05, 0.10 in r²SCAN+rVV10, roughly, and 0.00, 0.09, 0.09, 0.16 on PET-MAD."}}, "r²SCAN+rVV10_structure": {"formula": "O156Hf24Zr24F3Ir30", "cell_A": [[5.245, 0.0, 0.0], [0.005, 15.105, 0.0], [2.317, 3.81, 32.68]], "only_these_atoms_are_printed": "those from 0.7 Å inside the outermost cations' planes to 3.7 Å outside", "atoms_x_y_z_A": "O 2.12 2.59 -3.69; O 3.82 0.04 -3.63; O 0.36 12.61 -3.56; O 2.20 10.09 -3.52; Ir 0.52 3.34 -2.85; Ir 4.12 5.83 -2.83; Ir 2.27 0.86 -2.76; Ir 4.01 13.41 -2.70; Ir 2.41 8.31 -2.68; Ir 0.60 10.87 -2.66; O 4.15 4.10 -1.93; O 2.54 6.48 -1.86; O 0.63 1.61 -1.86; O 2.37 14.21 -1.82; O 4.30 11.67 -1.67; O 5.22 6.57 -1.55; O 0.98 9.19 -1.50; O 3.24 1.56 -1.30; O 1.46 3.99 -1.24; O 1.60 11.69 -1.19; O 3.59 8.87 -1.19; O 4.82 14.21 -1.09; Zr 2.69 5.16 -0.07; Hf 0.01 7.85 -0.02; Zr 2.64 10.25 -0.02; Hf 0.43 2.68 0.00; Zr 3.16 15.06 0.02; Hf 0.17 12.61 0.09; Hf 5.20 10.23 17.38; Zr 2.56 7.52 17.45; F 2.37 0.56 17.47; F 1.95 10.84 17.59; F 4.50 6.71 17.72; Hf 0.36 14.91 17.78; Zr 3.21 2.52 17.82; Zr 2.88 12.75 17.84; Hf 0.38 4.96 17.92; O 5.16 1.60 18.55; O 4.16 11.43 18.65; O 1.87 6.24 18.81; O 3.83 4.14 18.83; O 0.23 8.97 18.88; O 1.68 13.94 19.00; O 4.34 13.91 19.27; O 2.72 8.72 19.41; O 2.69 1.49 19.63; O 0.96 3.94 19.66; O 1.20 11.46 19.75; O 4.57 6.40 19.97; Ir 1.16 9.62 20.41; Ir 0.98 2.10 20.41; Ir 4.74 12.18 20.42; Ir 2.83 14.72 20.43; Ir 2.82 7.04 20.48; Ir 4.54 4.60 20.60; O 3.05 12.92 21.22; O 1.19 7.84 21.27; O 1.20 0.32 21.29; O 4.61 2.77 21.29; O 4.84 10.41 21.31"}}, "notes_on_the_results": {"doubts": ["With the film polarised downwards, it didn't keep its starting state throughout. Its polarisation reversed."]}, "run_times": ["r²SCAN+rVV10 relaxation of the film's bulk crystal in VASP (12 atoms): 974 s on 32 vCPUs (AMD EPYC).", "r²SCAN+rVV10, PBEsol, LDA, RPBE, TASK band edges of the film's bulk crystal in VASP (12 atoms): 110 s on 32 vCPUs (AMD EPYC).", "HSE06 band edges of the film's bulk crystal in VASP (12 atoms): 2,856 s on 32 vCPUs (AMD EPYC).", "r²SCAN+rVV10 Berry phases and PBEsol optical permittivity of the film's bulk crystal in VASP (12 atoms): 1,084 s on 32 vCPUs (AMD EPYC).", "r²SCAN+rVV10 relaxation of an electrode's bulk crystal in VASP (6 atoms): 997 s on 16 vCPUs (AMD EPYC).", "r²SCAN+rVV10 relaxation and single points of a molecule in VASP (2 atoms): 257 s on 16 vCPUs (AMD EPYC).", "search for an interface's structure with the learned potential PET-MAD, 4 runs (162 to 165 atoms): 927 to 1,696 s each on 32 vCPUs (AMD EPYC).", "first relaxation of a capacitor with the learned potential PET-MAD, 18 runs (198 to 237 atoms): 18 to 46 s each on 8 vCPUs (AMD EPYC, Intel Xeon).", "r²SCAN+rVV10 relaxation of a capacitor in VASP, with steps from PET-MAD, 23 runs (198 to 237 atoms): 1,668 to 9,660 s each on 32 vCPUs (AMD EPYC, Intel Xeon).", "r²SCAN+rVV10 single point of a capacitor in VASP, with Bader charges by critic2, 3 runs (234 to 237 atoms): 1,632 to 2,343 s each on 32 vCPUs (AMD EPYC, Intel Xeon).", "PBEsol, LDA, RPBE single points of a capacitor in VASP, 3 runs (234 to 237 atoms): 1,470 to 2,707 s each on 32 vCPUs (Intel Xeon).", "PBEsol single point of a capacitor in VASP, 3 runs (234 to 237 atoms): 2,207 to 2,792 s each on 32 vCPUs (AMD EPYC).", "r²SCAN+rVV10 single point of a capacitor with spin in VASP, 3 runs (234 to 237 atoms): 3,053 to 4,835 s each on 32 vCPUs (AMD EPYC, Intel Xeon).", "TASK single point of a capacitor in VASP, 3 runs (234 to 237 atoms): 2,068 to 2,318 s each on 32 vCPUs (AMD EPYC).", "r²SCAN+rVV10 band edges and Berry phase of a crystal that repeats the film's middle in VASP, 3 runs (12 atoms): 84 to 101 s each on 32 vCPUs (AMD EPYC, Intel Xeon).", "tighter r²SCAN+rVV10 single point of a capacitor with spin in VASP (234 atoms): 7,747 s on 32 vCPUs (AMD EPYC)."]}